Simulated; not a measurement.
{"formula": "Sc2Hf5Zr5", "space_group": "C2/m", "property": "Bader charges", "method": {"name": "r²SCAN, with Bader's analysis of the density", "program": "our DFT code", "known_error": "In our tests on over 100 crystals, our DFT code's and VASP's mean charges of an element differed by 0.01 e in the median, and by about 0.3 e at most, in perchlorates, where our DFT code's match a calculation with all the electrons."}, "notes": ["Sites are numbered by element in the order of the structure's list, and are given only where an element's atoms differ by 0.05 e or more.", "A Bader charge is not an oxidation state: in a salt it's usually smaller, and in an alloy it also counts how the atoms share the space.", "Our own script averages the atoms' charges, and gives any maximum of the density on a bond between two like atoms of a non-metal or metalloid to those atoms.", "Electrons between the atoms, as in an electride, count as an atom's unless the density has a maximum there.", "The values leave out spin–orbit coupling."], "structure": {"cell": {"a": 13.644, "b": 4.495, "c": 10.105, "beta": 116.82}, "sites": [["Sc", "4i", 0.0837, 0, 0.7495], ["Hf", "2a", 0, 0, 0], ["Hf", "4i", 0.17, 0, 0.501], ["Hf", "4i", 0.2473, 0, 0.2527], ["Zr", "2d", 0, 0.5, 0.5], ["Zr", "4i", 0.3337, 0, 0.9968], ["Zr", "4i", 0.4149, 0, 0.7498]], "relaxed_in": "r²SCAN", "starting_structure": "a calculated one from the Alexandria database"}, "values": {"mean_charges_e": {"Sc": 1.2, "Hf": -0.48, "Zr": 0.0}, "charges_of_unlike_sites_e": {"Hf1": -0.47, "Hf2": -0.36, "Hf3": -0.61, "Zr1": -0.22, "Zr2": -0.05, "Zr3": 0.17}, "mean_basin_volumes_Å3": {"Sc": 13.4, "Hf": 26.4, "Zr": 23.6}}, "ground_state": {"method": "r²SCAN", "program": "our DFT code", "energy_above_hull_meV_per_atom": 97, "magnetic_order": "none"}, "run_times": {"this_property": ["Our DFT code, r²SCAN single point with Bader charges (12 atoms, 400 k-points): 46 s on 16 vCPUs (Intel Xeon)."]}}